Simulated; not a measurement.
{"formula": "Hg3S2Cl2", "space_group": "I2_13", "property": "second-order optical susceptibility", "method": {"name": "r²SCAN perturbation theory to third order, for the electrons at low frequency with the ions held, on the structure from r²SCAN+rVV10", "program": "The DFT code, with our own scripts for the figures over directions", "known_error": "In our tests on 17 crystals with gaps over 1.5 eV in r²SCAN, a main entry was typically 15% from the one measured with infrared light and at worst 3 times it, in NaNO₂, and small entries were far rougher."}, "notes": ["The response has local fields but no excitons, and keeps r²SCAN's own gap, which is about 2.5 eV on its k-mesh, though a mesh can miss the band edges.", "d is half of χ⁽²⁾, in Voigt's notation with x, y and z along a, b and c. Symmetry, and Kleinman's at low frequency, gives the entries that aren't listed, and all change sign in the inverted crystal.", "A powder's d is Kurtz and Perry's root mean square over orientations, which ignores phase matching. The largest d is a size, without its sign.", "A direction in square brackets is a lattice vector's.", "The tests that give the known error had no compound of Hg.", "The values leave out spin–orbit coupling.", "The remaining notes are on the crystal's structure and ground state.", "The gap in r²SCAN+rVV10 is typically 20 to 30% too narrow, by our tests."], "caution": "The crystal's structure or ground state is in some doubt; see the notes after the results.", "values": {"powder_d_pm_per_V": 0.29, "largest_d_with_pump_and_harmonic_polarised_alike_pm_per_V": 0.39, "light_polarised_for_that_d": "along [111]", "d_pm_per_V": {"d14": -0.34}, "refractive_index": 2.221, "miller_ratio_pm_per_V": 0.005}, "structure": {"cell": {"a": 8.941}, "sites": [["Hg", "12b", 0.3032, 0, 0.25], ["S", "8a", 0.2681, 0.2681, 0.2681], ["Cl", "8a", 0.0131, 0.0131, 0.0131]], "relaxed_in": "r²SCAN+rVV10", "starting_structure": "a measured one from the Crystallography Open Database"}, "ground_state": {"method": "r²SCAN+rVV10", "program": "dft", "energy_above_hull_meV_per_atom": 0, "magnetic_order": "none"}, "notes_on_the_results": {"notes": ["Miller's ratio is the powder's d over the cube of the mean linear susceptibility. The run bounds its own numerical error at 0.01 pm/V in an entry of d.", "The remaining notes are on the crystal's structure and ground state.", "Only estimates put some other structures of this formula higher, so one may still be lower. They rest on stored DFT results in the DFT code's r²SCAN, shifted by a fit to the scale of the DFT code's r²SCAN+rVV10. Only the shift depends on structures that a learned potential relaxed."]}, "run_times": {"this_property": ["r²SCAN DFPT Raman tensors and χ⁽²⁾ with their ground state (14 atoms, 3×3×3 k-mesh, further k-points of its own for the field's response): 73 s on 16 vCPUs (AMD EPYC)."]}}